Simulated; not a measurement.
{"material": "amorphous Sn₆₈Ga₁₄Al₉In₉ oxide", "nominal_atomic_percent": {"Al": 3.17, "Ga": 4.93, "In": 3.17, "O": 64.79, "Sn": 23.94}, "how_its_cells_were_made": "The learned potential PET-MAD-S 1.6 cooled 6 melts of about 100 atoms (starting temperature 3200 to 3800 K) at 70 to 85 K/ps, with its pressure corrected to DFT's, to 45% of their starting temperature, and then to 300 K in a few ps. VASP, in r²SCAN+rVV10 without spin, then relaxed each glass's atoms and volume at 0 K. Springs kept the hot anions from pairing. So fast a quench leaves more disorder than a real glass has, and the composition may really crystallise or unmix.", "cell": "Number 5 of 6. One cell's values scatter about the glass's.", "atoms_in_the_cell": {"Al": 3, "Ga": 4, "In": 3, "O": 63, "Sn": 24}, "structure": {"method": "A learned potential's quench, last relaxed in r²SCAN+rVV10 by our DFT code.", "cubic_cell_side_angstrom": 10.618, "positions_angstrom": {"Al": [[1.5, 8.97, 7.56], [4.35, 10.2, 8.06], [2.45, 0.95, 5.83]], "Ga": [[7.79, 8.11, 1.26], [7.47, 1.37, 1.25], [4.47, 7.87, 6.75], [2.75, 7.54, 3.87]], "In": [[2.91, 4.07, 2.76], [2.18, 5.1, 5.74], [8.02, 3.81, 6.16]], "O": [[5.6, 9.4, 6.95], [5.98, 5.39, 2.24], [7.42, 4.4, 4.15], [3.73, 4.65, 1.0], [5.5, 3.16, 8.38], [8.31, 5.06, 7.79], [7.27, 9.57, 4.47], [7.12, 8.09, 9.93], [8.1, 3.28, 1.01], [5.79, 4.33, 6.16], [3.98, 8.48, 4.94], [4.8, 10.21, 2.6], [4.72, 3.4, 3.75], [8.17, 8.04, 7.04], [6.22, 7.1, 4.82], [3.24, 8.87, 7.9], [6.05, 7.98, 1.95], [0.82, 7.47, 7.18], [1.64, 9.93, 6.02], [4.45, 7.91, 10.39], [0.74, 6.72, 1.92], [1.74, 9.07, 3.18], [3.71, 0.98, 7.3], [4.13, 1.19, 4.92], [9.84, 4.56, 2.89], [1.37, 6.68, 4.68], [3.12, 2.03, 2.12], [3.33, 3.53, 6.68], [9.33, 6.02, 5.49], [9.51, 8.5, 0.81], [8.62, 10.42, 8.69], [9.09, 1.11, 0.32], [9.39, 7.0, 9.08], [1.39, 1.21, 4.33], [1.26, 1.84, 6.96], [0.01, 4.73, 10.11], [3.62, 6.27, 6.7], [0.58, 2.62, 1.54], [3.25, 10.21, 0.45], [7.13, 10.1, 1.04], [6.95, 1.5, 3.12], [0.8, 10.38, 0.92], [3.67, 5.73, 4.04], [9.19, 2.59, 8.34], [6.94, 1.81, 6.1], [9.65, 0.67, 3.3], [5.59, 10.36, 9.3], [5.63, 1.96, 0.92], [0.8, 2.05, 9.62], [1.43, 3.94, 4.14], [0.82, 4.6, 7.3], [1.23, 7.9, 10.18], [8.28, 6.12, 0.6], [9.33, 2.6, 5.08], [5.83, 5.19, 10.09], [8.38, 6.93, 3.03], [9.92, 8.4, 4.35], [0.53, 10.14, 8.57], [3.27, 4.6, 9.12], [9.49, 0.03, 5.94], [3.24, 2.1, 9.81], [3.43, 7.5, 2.12], [5.87, 6.71, 7.89]], "Sn": [[7.95, 4.9, 2.25], [10.09, 6.13, 7.42], [2.03, 8.69, 1.18], [10.41, 6.59, 0.16], [4.73, 3.33, 10.31], [4.74, 5.06, 7.83], [7.12, 9.23, 8.27], [5.56, 8.8, 3.77], [0.39, 10.06, 4.37], [10.35, 6.42, 3.62], [5.01, 2.32, 6.44], [9.77, 2.96, 10.41], [0.05, 2.6, 3.52], [5.21, 9.62, 0.55], [8.12, 0.9, 4.66], [7.43, 6.21, 9.22], [2.0, 3.18, 8.34], [9.92, 10.01, 10.23], [2.0, 1.35, 0.61], [4.78, 6.39, 0.96], [8.16, 7.76, 5.11], [5.58, 5.16, 4.27], [4.87, 1.57, 3.0], [10.11, 1.02, 7.57]]}}, "density": {"method": "The volume that VASP's r²SCAN+rVV10 gave after the learned potential's quench.", "known_error": "It was 4% from the measured density (root mean square) in 45 oxide glasses and dense films.", "g_per_cm3": 6.33}, "thermal_conductivity": {"method": "Calculated by the harmonic theory of Allen and Feldman, in r²SCAN+rVV10 without spin, by our plane-wave PAW DFT code. That relaxed the cell's atoms again at its volume, to 0.003 eV/Å, and found its force constants by perturbation theory, at 500 eV and Γ. They were interpolated to 4×4×4 wavevectors, with the long-ranged forces of the Born charges. A mode's diffusivity sums its couplings to the others by the heat flux, and we gave that sum's delta function a Gaussian's standard deviation of 1.2 meV, which is four spacings of the lower half of the modes. The modes have Bose–Einstein statistics, and the structure is frozen at every temperature. Anharmonicity, the long free paths of sound waves, any electrons' heat and a film's interfaces are left out.", "known_error": "It usually reads low, and it failed its check on films. For about 55 bulk oxide glasses at room temperature, it gave a median 0.8 of the measured value, and 0.65 to 1.1 for eight in ten. About a quarter of those were measured as diffusivities, which we multiplied by our own heat capacities. For 19 oxide and nitride films the median was 0.8 too, but that range was 0.5 to 1.6, and it predicted the changes between one laboratory's films no better than assuming none. In–Zn and In–Ga–Zn oxides read 0.45 to 0.75, and no oxide of Hf or Zr could be checked. Other temperatures are nearly unchecked, and the cold values can be much lower still, as Si₃N₄'s was at 100 K.", "at_300_k_w_per_m_k": 0.804, "along_x_y_and_z_at_300_k_w_per_m_k": [0.844, 0.802, 0.766], "by_temperature_w_per_m_k": {"100 K": 0.415, "150 K": 0.565, "200 K": 0.672, "250 K": 0.749, "300 K": 0.804, "400 K": 0.872, "500 K": 0.91, "600 K": 0.932}}, "dielectric_response": {"method": "Perturbation theory in r²SCAN+rVV10 by our DFT code, on a shifted 2×2×2 mesh, with the ions' part from the harmonic modes at Γ. One soft mode can dominate that part in a cell.", "known_error": "These weren't themselves checked against measurements. In 356 oxide cells both constants were a median 2% above those of a method in VASP, whose static constant erred by about 25% against measured oxides. That one was 1.6 to 1.8 times too high for five of nine films with much La or Zr, and only 0.4 to 0.6 of the four highest measured constants, those of Nb₂O₅, SrTa₂O₆, LaLuO₃ and a bismuth borate.", "electronic_dielectric_constant": 4.15, "static_dielectric_constant": 15.1, "mean_born_charges_e": {"Al": 2.98, "Ga": 3.22, "In": 3.38, "O": -2.06, "Sn": 4.08}}, "run_times": ["r²SCAN+rVV10 relaxation, perturbation theory with a field and Allen–Feldman sums in our DFT code (97 atoms): 481 s on 16 vCPUs (AMD EPYC)."]}